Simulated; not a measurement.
{"formula": "HfTi4Ir5", "space_group": "P4/mmm", "property": "orbital make-up of the electronic states", "method": {"name": "r²SCAN, with Löwdin's projections of the states", "program": "our DFT code", "known_error": "In our tests on 61 crystals, our DFT code and VASP agreed within 0.05 eV on a centre and 1 point on a share nine times in ten, but another choice of orbitals often changes a share by 10 to 60% of itself, and typically moves a centre by 0.1 eV, or by 0.3 for an early metal's d and 0.7 for a metal's p."}, "notes": ["Our DFT code projects the states on free atoms' orbitals, made orthogonal by Löwdin's method, and our own script averages over energy, so counts and shares are approximate.", "A shell's centre is the mean energy of the middle 80% of its filled states, over all its element's atoms, and its marks are the means around their 10% and 90% points. Its count includes its share of the bonds, so a formally empty shell has one too.", "Energies are from the Fermi level, and states are counted down to −12 eV, or −17 for Hf 5d and Ti 3d. A shell may have gaps between its marks, so its centre is a mean and needn't be a level. Weight in a distant band can pull a mark far out, and the centre too.", "Densities of states are of both spins, and are converged to about 5%, except beside narrow peaks and in dips. Those at the Fermi level are averaged over about 0.1 eV, so beside a steep edge they take in its tail.", "The rest of the states lies in shells that aren't named, such as most elements' outer s, or in no orbital, as between the atoms. Most metals' empty p shells aren't projected on, so their neighbours' counts and shares take in part of that weight.", "These states are calculated without spin–orbit coupling, which would split Hf 5d and Ir 5d."], "values": {"filled_shells": {"Hf 5d": {"electrons_per_atom": 3.1, "centre_eV": -3.04, "lower_mark_eV": -5.7, "upper_mark_eV": -0.4}, "Ti 3d": {"electrons_per_atom": 2.8, "centre_eV": -3.02, "lower_mark_eV": -5.5, "upper_mark_eV": -0.4}, "Ir 5d": {"electrons_per_atom": 8.0, "centre_eV": -3.68, "lower_mark_eV": -5.4, "upper_mark_eV": -1.9}}, "states_at_the_fermi_level_per_eV_per_atom": 0.74, "mean_states_per_eV_per_atom_in_ranges_from_the_fermi_level": {"−1.5 to 0 eV": 0.48, "−0.3 to 0 eV": 0.73, "0 to 0.3 eV": 0.81, "0 to 1.5 eV": 1.21}, "shares_at_the_fermi_level_percent": {"Ti 3d": 56, "Ir 5d": 23, "Hf 5d": 10, "the rest": 11}, "states_at_the_fermi_level_per_eV_per_atom_of_its_element": {"Hf 5d": 0.78, "Ti 3d": 1.04, "Ir 5d": 0.34}}, "structure": {"cell": {"a": 2.963, "c": 17.451}, "sites": [["Hf", "1a", 0, 0, 0], ["Ti", "2g", 0, 0, 0.2055], ["Ti", "2g", 0, 0, 0.4014], ["Ir", "1d", 0.5, 0.5, 0.5], ["Ir", "2h", 0.5, 0.5, 0.1137], ["Ir", "2h", 0.5, 0.5, 0.3003]], "relaxed_in": "r²SCAN", "starting_structure": "a calculated one from the Alexandria database"}, "ground_state": {"method": "r²SCAN", "program": "our DFT code", "energy_above_hull_meV_per_atom": 43, "magnetic_order": "none"}, "notes_on_the_results": {"notes": ["Within 1.5 eV of the Fermi level the density of states, per eV and atom and averaged over about 0.1 eV, is highest (1.64) at the upper end of that range. Within 1.5 eV of the Fermi level it is lowest (0.37) at −0.80 eV."]}, "run_times": {"this_property": ["Our DFT code, r²SCAN single point with density of states (10 atoms, 432 k-points, 1,936-point k-mesh for the density of states): 22 s on 16 vCPUs (AMD EPYC)."]}}